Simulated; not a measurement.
{"formula": "YCoZn4", "space_group": "F-43m", "property": "optical response and colour of a metal", "method": {"name": "r²SCAN", "program": "dft", "known_error": "In our tests on 21 metals, its reflectance near 633 nm missed the measured one by 4 percentage points in the median, but by 19 to 28 in copper, TiN and AuAl₂, and in an earlier test by 38 in VN."}, "notes": ["The spectrum is that of independent particles, without local fields or spin–orbit coupling. The free electrons' damping isn't calculated, but taken as 0.1 eV. The transitions between bands are smeared by 0.1 eV, and their lifetimes, which would smooth peaks and dips, are left out.", "A reflectance is a flat surface's at normal incidence, and the colour is that of its mirror reflection in daylight. They and ε are means over polarisations. The film is free-standing and has that mean ε, and the sunlight is AM1.5G. The sphere is far smaller than the wavelength, and a value for a range is a mean over photon energy. The dip is the lowest clear local minimum from 390 to 750 nm, and its place is only rough.", "These are the figures of the magnetic order that is given, and can change much with that order. The plasma energy and colour can be far off if the moments are false. Its magnetic order, with its orbitals, has less symmetry than the structure, and so adds to any difference between polarisations. Domains, or warmth, would average that part out.", "The remaining notes are on the crystal's structure and ground state.", "r²SCAN puts the magnetic metals Cr, Fe and Co too low in energy beside many of their compounds, so one that has been made can seem unstable, most of all where that element is among its competing phases.", "r²SCAN can give a metal moments that are too large, or that the real one lacks, and can choose the wrong order."], "caution": "Some of these results are doubtful; see the notes after them.", "structure": {"cell": {"a": 7.193}, "sites": [["Y", "4a", 0, 0, 0], ["Co", "4c", 0.25, 0.25, 0.25], ["Zn", "16e", 0.6239, 0.6239, 0.6239]], "relaxed_in": "r²SCAN", "starting_structure": "a calculated one from the Alexandria database"}, "values": {"unscreened_plasma_energy_of_free_electrons_eV": null, "lowest_plasmon_eV": null, "interband_onset_eV": null, "reflectance_percent": {"450 nm": 59, "550 nm": 59, "633 nm": 58, "650 nm": 59}, "permittivity_at_633_nm": {"ε1": 4.6, "ε2": 31}, "dip_in_reflectance": {"wavelength_nm": 600, "reflectance_percent": 58}, "interband_ε2": {"0.5 eV": 4.9, "0.75 eV": 26, "1 eV": 47, "1.25 eV": 49, "1.5 eV": 37, "2 eV": 30, "3 eV": 22, "5 eV": 6.3}, "colour_CIELAB": {"L*": 81, "a*": 0, "b*": -1, "C*": 1}, "sunlight_absorbed_by_an_opaque_piece_percent": 40, "daylight_through_a_10_nm_film_percent": 14, "width_of_hyperbolic_range_eV": null, "absorption_of_a_small_sphere_in_water_um2_per_um3": {"400 to 700 nm": 9.6, "700 to 1350 nm": 2.7}, "mean_interband_ε2_from_800_to_2500_nm": 36}, "ground_state": {"method": "r²SCAN", "program": "dft", "energy_above_hull_meV_per_atom": 126, "magnetic_order": "antiferromagnetic"}, "notes_on_the_results": {"notes": ["In this method it is a semimetal, whose few free carriers depend on how the Fermi level is smeared. Their plasma energy comes out about 0.7 eV, which is too rough to count as a value, and the plasmon gets none either.", "Up to 8 eV, the mean ε₂ of the transitions between bands has a local peak of 49 at 1.2 eV. It is already over 1 at 0.3 eV, the lowest energy that is looked at, so no onset is given.", "The absorption of a small sphere of it in water has no strong, clear peak between 0.5 and 5 eV, but rises to 71 μm² per μm³ by 5 eV. The sphere's plasmon needs ε₁ near −3.5 and a small ε₂.", "From 2.32 eV to 2.42 eV, ε₁ is negative for one polarisation and positive for another. But to count as hyperbolic it has to be larger in size than ε₂ in both, and no such range is 0.05 eV wide. Within that stretch it comes nearest at 2.36 eV, where ε is −0.37 + 28i at 35° from a and 2.4 + 26i at 55° from c.", "The order of its spins splits polarisations that the structure makes alike, so its contrast between polarisations and any hyperbolic range may owe something to that order, and aren't given as values.", "The remaining notes are on the crystal's structure and ground state.", "In its magnetic order, a distortion strains the crystal by up to 0.5%, which is averaged out in the structure that is given."]}, "run_times": {"this_property": ["r²SCAN single point with independent-particle optics (12 atoms, 500 k-points, 154 bands, k·p interpolation between the k-points, spin-polarised): 85 s on 16 vCPUs (Intel Xeon)."]}}